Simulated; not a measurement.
{"title": "Dissociative adsorption, on bare amorphous InGaZnO₄: Sn(NMe₂)₄ dissociates at its bond to NMe₂", "sort": "dissociative adsorption", "process": "Steps of this sort occur in chemical vapour and atomic layer deposition. These molecules and this surface are one of many combinations that were calculated for comparison, and need not be a working process.", "equation": "Sn(NMe₂)₄ → Sn(NMe₂)₃* + NMe₂*", "notation": "A star marks what is bound to the surface. NMe₂ is dimethylamido.", "surface": "bare amorphous InGaZnO₄", "molecules": ["Sn(NMe₂)₄, tetrakis(dimethylamido)tin (TDMASn)"], "series": [{"series": "on several surfaces: Sn(NMe₂)₄ dissociates at its bond to NMe₂", "what_changes": "the surface", "here": "bare amorphous InGaZnO₄"}, {"series": "on bare amorphous InGaZnO₄: M(NMe₂)₄ dissociates at its bond to NMe₂", "what_changes": "the central atom M", "here": "Sn"}], "method": {"slab": "The slab was cut from a glass that the learned potential PET-MAD-S 1.6 quenched from the melt, and that r²SCAN+rVV10 relaxed to zero stress. Its lower part is held, and carries three split water molecules. That potential placed the water, and annealed the slab, and r²SCAN+rVV10 then chose among several forms. This is one patch of 1.2 nm² of one glass, whose sites differ from each other and from other patches'. For this record DFT relaxed all but the 49 held atoms of the slab's 93 (Ga₁₂In₁₂Zn₁₂H₆O₅₁), in a periodic cell of 10.83 by 10.76 Å at 88° (1.16 nm²) that is 30 Å high. Any DFT that went into making the slab beforehand, as for its lattice constants, was done in our DFT code, another plane-wave PAW code.", "dft": "Plane-wave PAW DFT in VASP 6.6.1, with a cutoff of 500 eV, the Γ point alone, Gaussian smearing of 0.01 eV and a dipole correction. Each gas is one molecule in a box, at the same cutoff. The PAW datasets are VASP's C_GW_new, Ga_d, H_GW, In_d, N_GW_new, O_GW_new, Sn_d and Zn_GW, whose projectors are applied in real space on slabs. Structures were converged on r²SCAN+rVV10's own forces, to 0.03 eV/Å unless a doubt says otherwise, by our optimiser, in which a learned potential only chooses the next point, or for some of this step's minima by a preconditioned L-BFGS on DFT's forces alone. Each energy is then a single point from a fresh start, with its total moment held at a whole number. Where a closed shell on a slab had orbitals that polarise easily, or a narrow gap, a start with opposed moments was tried too, and a triplet if that won, if the gap was narrow or, in r²SCAN+rVV10, if one atom had filled and empty levels close together. A molecule with a small gap was tried at other total moments. Other methods began from r²SCAN+rVV10's moments, and on a slab kept an open shell's total. The lowest state is given, and that search can miss a lower one. The values in HSE06-D3(BJ), rev-vdW-DF2 and RPBE are such single points on r²SCAN+rVV10's structures, and not those methods' own minima or saddles. RPBE has no dispersion term, so can put a state that dispersion binds, as it does a large adsorbed molecule, far too high. Short launches in RPBE start each run, seed its spins, and print the charges of r²SCAN+rVV10's orbitals, which they then hold still. Their energies and forces, of which VASP can warn, aren't used.", "search": "Paths were searched with the potential PET-MAD (PET-MAD-S 1.6, learned from r²SCAN without spin), with D3(BJ) added. From 16 choices of reacting atoms it relaxed 204 poses with the bonds half made, tried to climb from 43 of them to saddles, and drove the bonds from 20 other starts, and found 14 paths, repeats included. The choices were of these sorts: with the molecule's Sn brought to an O atom bonded to two Ga, and its N to a Zn atom bonded to three O; with the molecule's Sn brought to an O atom bonded to one Ga and one In, and its N to an In atom bonded to four O, across the bond between those; with the molecule's Sn brought to an O atom bonded to one Ga and one In, and its N to a Ga atom bonded to four O; with the molecule's Sn brought to an O atom bonded to two Ga, and its N to a Ga atom bonded to four O, across the bond between those; with the molecule's Sn brought to an O atom bonded to two Ga and one Zn, and its N to a Zn atom bonded to three O, across the bond between those; with the molecule's Sn brought to an O atom bonded to three Zn, and its N to a Zn atom bonded to three O, across the bond between those; with the molecule's Sn brought to an O atom bonded to one Ga and one In, and its N to a Ga atom bonded to four O, across the bond between those; with the molecule's Sn brought to an O atom bonded to one Ga, one In and one Zn, and its N to a Zn atom bonded to three O, across the bond between those. A second learned potential made 192 further searches for saddles and relaxed 200 poses of the adsorbed gas. 5 of the lowest paths were then tried in DFT. A path, or another reaction altogether, may exist."}, "known_errors": ["This sort of step missed our check against measurements. Against 2 measured activation energies of water's and methanol's sticking on Si(001), with zero-point terms added, r²SCAN+rVV10 was off by 0.45 eV on average (123% of their mean size), and too low in each. On the same structures the error was 0.27 eV (74%) in HSE06-D3(BJ), 0.33 eV (92%) in rev-vdW-DF2, 0.15 eV (40%) in RPBE. An apparent activation energy of sticking is only a rough measure of the saddle's energy from the gas. No precursor was checked. These checks, and any counts of repeated searches, are from calculations in our DFT code, another code. On our DFT code's structures for 81 cases, VASP's barriers and energies differed from that code's by a mean 0.016 eV in r²SCAN+rVV10 (1.4% of their mean size), by 0.009 eV or less in HSE06-D3(BJ) and RPBE (under 1%), and by 0.031 eV in rev-vdW-DF2 (3%). In the 38 quickest of 64 cases that were repeated whole, r²SCAN+rVV10's values differed by a median 0.013 eV (1%). But three of those searches ended with another path or site, and had values up to fourfold, or 1.5 eV, apart.", "In 97 random steps of this kind, searched with one potential, a second search with twice the tries found a path more than 0.1 eV lower, or one with no barrier, in 16, where barriers averaged 0.9 eV. Three slower ones hadn't ended, and neither search can find a mechanism that wasn't among its routes.", "In our DFT code, a finer k-mesh moved barriers and reaction energies by under 0.01 eV on average (under 1%), and by 0.17 eV at most.", "Energies are electronic ones, extrapolated to no smearing, with no zero-point, thermal or entropy terms and no spin–orbit coupling. They hold for this slab and coverage, and the slab's size wasn't varied for this case."], "reacting_bonds": {"where_the_product's_search_began": "with the molecule's Sn brought to an O atom bonded to three Zn, and its N to a Zn atom bonded to three O, across the bond between those", "bonds_to_form": ["Sn94–O61", "N105–Zn73"], "bonds_to_break": ["Sn94–N105"], "bonds_free_to_break_or_stay": ["O61–Zn73"]}, "outcome": "No path for this step was found, so the barrier is unknown. One search ended thus: “The search hadn't ended after 155 DFT calculations.” The surface after the step is the product that the potential put first, relaxed by DFT. The lowest product found is another.", "values": [{"quantity": "barrier", "definition": "No path was found.", "eV": null}, {"quantity": "adsorption energy", "definition": "The energy of the adsorbed complex less that of the reactants apart. It's negative where the gas binds, before it reacts. Places near the reacting sites were searched, and DFT also began from the lowest pose of a separate search over the whole face.", "eV": {"r²SCAN+rVV10": -4.1, "HSE06-D3(BJ)": -3.73, "rev-vdW-DF2": -3.39, "RPBE": -0.26}, "agreement": "The slab's 3 methods with dispersion agree on the sign, and span 0.71 eV, or 17% of r²SCAN+rVV10's value. RPBE, without dispersion, has the same sign as r²SCAN+rVV10."}, {"quantity": "reaction energy", "definition": "The energy of the surface after the step less that of the reactants apart. It's negative where the step releases energy.", "eV": {"r²SCAN+rVV10": -3.52, "HSE06-D3(BJ)": -3.44, "rev-vdW-DF2": -2.93, "RPBE": -0.18}, "agreement": "The slab's 3 methods with dispersion agree on the sign, and span 0.59 eV, or 17% of r²SCAN+rVV10's value. RPBE, without dispersion, has the same sign as r²SCAN+rVV10."}, {"quantity": "reaction energy to the lowest product found", "definition": "The same equation's energy, to the lowest product found, which DFT relaxed from a like state that this or another case had reached on the same face. This case's series take this value. In it Zn62 is bonded to O74, O71, O80 and N114; In63 is bonded to O82, O68, O76, N96 and O72; Ga65 is bonded to O53, O54, O77 and N96; Zn73 is bonded to O61, O69, O80 and N123; O76 is bonded to Sn94, In63 and Zn75; Sn94 is bonded to O76, N105, N123 and N114; N96 is bonded to C97, C95, Ga65 and In63; N114 is bonded to C115, C113, Zn62 and Sn94; N123 is bonded to C122, C124, Sn94 and Zn73.", "eV": {"r²SCAN+rVV10": -4.24, "HSE06-D3(BJ)": -4.09, "rev-vdW-DF2": -3.69, "RPBE": -1.2}, "agreement": "The slab's 3 methods with dispersion agree on the sign, and span 0.55 eV, or 13% of r²SCAN+rVV10's value. RPBE, without dispersion, has the same sign as r²SCAN+rVV10."}], "notes": ["HSE06-D3(BJ)'s exact exchange is on VASP's coarser grid (PRECFOCK = Fast). "], "states": {"about": "All of these are r²SCAN+rVV10's, unless a key names another method. An atom's number is its place in the cell, and a bonded neighbour is any atom within about 1.3 times the sum of the covalent radii, which at a saddle can be a mere contact. Energies count from the surface before the step, with any arriving gas far away. A slab's gap and edges are those of the whole thin slab at its k-points, surface states and underside included, so they aren't the material's own. Where a molecule has no bound empty level, its LUMO is a state of its box. The dipole is the whole cell's, and is positive where its positive end is on top. Bader's charges are from VASP's smooth valence density, in basins that critic2 found, and in tests lay up to 0.23 e from those of our DFT code (about 6% of Si's, and 10% of H's). ", "in_order": [{"state": "the surface before the step", "is": "a minimum", "lengths_Å": {"O61–Zn73": 1.83}, "bonded_neighbours_Å": {"O61": "Zn73 1.83, Zn75 1.91, Zn60 1.93", "Zn73": "O69 1.82, O61 1.83, O80 2.07"}, "bader_charges_e": {"O61": -1.19, "Zn73": 1.25}, "gap_eV": {"r²SCAN+rVV10": 1.92, "HSE06-D3(BJ)": 2.99}, "band_edges_from_the_vacuum_eV": {"r²SCAN+rVV10": {"highest_filled": -7.24, "lowest_empty": -5.32}, "HSE06-D3(BJ)": {"highest_filled": -8.03, "lowest_empty": -5.04}}, "dipole_e_Å": -1.21}, {"state": "the arriving gas", "is": "a molecule of SnC₈H₂₄N₄", "lengths_Å": {"Sn94–N105": 2.04}, "bonded_neighbours_Å": {"Sn94": "N96 2.04, N123 2.04, N105 2.04, N114 2.04", "N105": "C106 1.45, C104 1.45, Sn94 2.04"}, "bader_charges_e": {"Sn94": 2.08, "N105": -1.27}, "homo_lumo_gap_eV": {"r²SCAN+rVV10": 3.87, "HSE06-D3(BJ)": 4.81}}, {"state": "the adsorbed complex", "is": "a minimum off the path, the lowest that was found with the gas whole, which may lie at another site", "energy_eV": -4.1, "lengths_Å": {"Sn94–N105": 2.25, "Sn94–O82": 2.09, "N96–In63": 2.2}, "bonded_neighbours_Å": {"In63": "O76 2.00, O68 2.08, O82 2.19, O72 2.33, N96 2.20", "O82": "Ga84 1.82, Sn94 2.09, In63 2.19", "Sn94": "N123 2.07, N105 2.25, N114 2.26, N96 2.40, O82 2.09, O74 2.29", "N96": "C97 1.47, C95 1.48, In63 2.20, Sn94 2.40", "N105": "C106 1.47, C104 1.48, Zn62 2.03, Sn94 2.25"}, "bader_charges_e": {"In63": 1.83, "O82": -1.28, "Sn94": 2.22, "N96": -1.22, "N105": -1.22, "sum over the atoms from the gas": 0.25}, "gap_eV": {"r²SCAN+rVV10": 0.84, "HSE06-D3(BJ)": 1.8}, "dipole_e_Å": -0.29, "other_bonds_since_the_reactants": "Zn62–N105, In63–N96, Ga70–N114, O74–Sn94 and O82–Sn94 formed"}, {"state": "the surface after the step", "is": "a minimum", "energy_eV": -3.52, "lengths_Å": {"Sn94–O61": 1.96, "N105–Zn73": 1.99, "Sn94–N105": 4.35, "O61–Zn73": 3.05}, "bonded_neighbours_Å": {"O61": "Sn94 1.96, Zn75 1.96, Zn60 1.96", "Zn73": "O69 1.90, O80 2.23, N105 1.99, N123 2.14", "Sn94": "O61 1.96, N96 2.01, N114 2.04, N123 2.11", "N105": "C106 1.47, C104 1.48, Zn62 1.99, Zn73 1.99"}, "bader_charges_e": {"O61": -1.27, "Zn73": 1.23, "Sn94": 2.1, "N105": -1.19, "sum over the atoms from the gas": 0.25}, "gap_eV": {"r²SCAN+rVV10": 1.34, "HSE06-D3(BJ)": 2.3}, "band_edges_from_the_vacuum_eV": {"r²SCAN+rVV10": {"highest_filled": -4.83, "lowest_empty": -3.49}, "HSE06-D3(BJ)": {"highest_filled": -5.46, "lowest_empty": -3.17}}, "dipole_e_Å": -0.05, "other_bonds_since_the_reactants": "Zn62–N105 and Zn73–N123 formed"}]}, "structures": {"about": "Positions in Å of the reacting groups and the atoms that hold them, with the vacuum along +z. The slab is periodic in its plane, so two bonded atoms may be printed a cell apart. The minima and saddles are r²SCAN+rVV10's.", "the surface before the step": "Zn60 3.89 8.49 14.35; O61 2.52 8.74 15.68; Zn62 -1.50 10.87 15.44; O69 -0.38 6.85 16.50; Zn73 0.84 8.04 15.85; Zn75 1.89 10.41 15.03; O80 -0.14 9.59 14.89", "the surface after the step": "Zn60 4.06 8.67 14.22; O61 2.88 8.92 15.77; Zn62 -1.40 10.97 15.85; O69 -0.32 6.91 16.51; Zn73 0.09 8.71 16.99; Zn75 1.76 10.28 14.91; O80 -0.08 9.60 14.95; Sn94 3.39 9.01 17.65; C95 4.88 6.45 17.16; N96 4.92 7.73 17.85; C97 5.61 7.67 19.12; H98 4.45 5.63 17.76; H99 5.91 6.16 16.88; H100 4.31 6.52 16.23; H101 5.64 8.66 19.59; H102 6.65 7.36 18.95; H103 5.15 6.97 19.83; C104 0.22 11.45 18.04; N105 -0.74 10.40 17.65; C106 -1.81 10.33 18.65; H107 1.15 11.38 17.46; H108 0.49 11.37 19.11; H109 -0.18 12.46 17.89; H110 -2.33 11.30 18.72; H111 -2.53 9.55 18.37; H112 -1.41 10.10 19.65; C113 3.79 11.56 19.31; N114 3.84 10.98 17.97; C115 5.13 11.25 17.32; H116 3.89 12.65 19.22; H117 2.84 11.34 19.79; H118 4.60 11.20 19.97; H119 5.28 12.34 17.29; H120 5.09 10.92 16.27; H121 5.98 10.77 17.82; C122 1.82 6.76 18.47; N123 1.59 8.22 18.44; C124 1.20 8.65 19.79; H125 0.89 6.24 18.73; H126 2.59 6.49 19.20; H127 2.14 6.40 17.49; H128 1.06 9.73 19.83; H129 1.95 8.35 20.54; H130 0.25 8.17 20.06"}, "run_times": ["search for the step's paths with the learned potential PET-MAD and D3(BJ) (130 atoms): 8,371 s on 16 vCPUs (AMD EPYC).", "first guesses at the step's saddles with the learned potential PET-MAD and D3(BJ) (130 atoms): 590 s on 16 vCPUs (AMD EPYC).", "searches for saddles and their ends with a learned potential, and not DFT, 3 runs (130 atoms): 48 to 233 s each on one shared H100.", "turning groups about their bonds, with no energies: 3 s on 4 vCPUs (AMD EPYC).", "relaxations with a learned potential, and not DFT, 2 runs (130 atoms): 45 to 48 s each on one shared H100.", "checks of the proposed structures with the learned potential PET-MAD and D3(BJ), 2 runs (130 atoms): 23 to 463 s each on 8 vCPUs (AMD EPYC).", "r²SCAN+rVV10 relaxation in VASP, with the learned potential PET-MAD choosing the steps, 10 runs (93 to 130 atoms): 1,095 to 3,975 s each on 32 vCPUs (AMD EPYC, Intel Xeon).", "r²SCAN+rVV10 single point in VASP, after a rough start in RPBE, 10 runs (93 to 130 atoms): 727 to 1,132 s each on 32 vCPUs (AMD EPYC).", "r²SCAN+rVV10 relaxation of a molecule in VASP, with the learned potential PET-MAD choosing the steps, 3 runs (37 atoms): 1,266 to 3,261 s each on 8 vCPUs (AMD EPYC).", "r²SCAN+rVV10 single point of a molecule in VASP, after a rough start in RPBE (37 atoms): 3,541 s on 8 vCPUs (AMD EPYC).", "r²SCAN+rVV10 search for saddles and their ends in VASP, with the learned potential PET-MAD choosing the steps (130 atoms): 88,082 s on 32 vCPUs (AMD EPYC).", "search for the lowest product with the learned potential PET-MAD and D3(BJ) (130 atoms): 820 s on 16 vCPUs (AMD EPYC).", "r²SCAN+rVV10 relaxation in VASP, by a preconditioned L-BFGS (130 atoms): 4,988 s on 32 vCPUs (AMD EPYC).", "rev-vdW-DF2 single point in VASP, after a rough start in RPBE, 4 runs (93 to 130 atoms): 651 to 1,891 s each on 16 vCPUs (AMD EPYC).", "RPBE single point in VASP, after a rough start in RPBE, 4 runs (93 to 130 atoms): 497 to 1,157 s each on 16 vCPUs (AMD EPYC).", "HSE06-D3(BJ) single point in VASP, after a rough start in RPBE, 4 runs (93 to 130 atoms): 1,161 to 1,697 s each on 32 vCPUs (AMD EPYC).", "rev-vdW-DF2 single point of a molecule in VASP, after a rough start in RPBE (37 atoms): 3,101 s on 8 vCPUs (AMD EPYC).", "RPBE single point of a molecule in VASP, after a rough start in RPBE (37 atoms): 1,656 s on 8 vCPUs (AMD EPYC).", "HSE06-D3(BJ) single point of a molecule in VASP, after a rough start in RPBE (37 atoms): 210 s on 8 vCPUs (AMD EPYC).", "r²SCAN+rVV10 force constants by finite differences in VASP, 3 runs (93 to 130 atoms): 7,015 to 24,514 s each on 32 vCPUs (AMD EPYC, Intel Xeon).", "r²SCAN+rVV10 force constants by finite differences in VASP (37 atoms): 10,683 s on 8 vCPUs (AMD EPYC)."]}